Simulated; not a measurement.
{"formula": "Sb2PoSe2", "space_group": "R3m", "property": "spin–orbit splittings at the band edges", "method": {"name": "r²SCAN with spin–orbit coupling", "program": "dft", "known_error": "In our tests on 11 semiconductors with no atom heavier than tellurium, r²SCAN's split-off energies were typically 5% under the measured ones (in Carrier and Wei, arXiv:cond-mat/0403409), while its gaps are usually too narrow, and its spin splittings have had only one test against measurement (Sakano et al., arXiv:1205.3005)."}, "notes": ["The bands, and so the gap, were made self-consistent with spin–orbit coupling, with no atom moved.", "The remaining notes are on the crystal's structure and ground state.", "Rough estimates, from structures that learned potentials relaxed, put some other structures of this formula higher, and DFT didn't calculate them.", "Nearly all the compounds of Po from which the hull is built are copies of like elements' compounds, so a missing competing phase is likelier than usual.", "Without spin–orbit coupling, the gap in r²SCAN+rVV10 of a compound of Pb, Bi or Po can be far wider than the real one, as it is in PbTe and Bi₂Te₃.", "With spin–orbit coupling a gap in r²SCAN+rVV10 is usually too narrow, so it needn't be nearer the real one than the gap without."], "structure": {"cell": {"a": 4.158, "c": 29.439}, "sites": [["Sb", "3a", 0, 0, 0], ["Sb", "3a", 0, 0, 0.2099], ["Po", "3a", 0, 0, 0.396], ["Se", "3a", 0, 0, 0.6028], ["Se", "3a", 0, 0, 0.8256]], "relaxed_in": "r²SCAN+rVV10", "starting_structure": "a guess, made by putting other elements into another crystal's structure, with its cell estimated from like compounds, by learned potentials and a fit to DFT's volumes"}, "values": {"r²SCAN_gap_without_the_coupling_eV": 0.53, "r²SCAN_gap_with_the_coupling_eV": 0.0}, "ground_state": {"method": "r²SCAN+rVV10", "program": "dft", "energy_above_hull_meV_per_atom": 6, "magnetic_order": "none"}, "notes_on_the_results": {"notes": ["With the coupling any gap is under 0.05 eV in this functional, so there are no band edges to tell of."]}, "run_times": {"this_property": ["r²SCAN single point, 2 runs (5 atoms): 12 s (100 k-points) and 28 s (338 k-points) on 4 vCPUs (Intel Xeon).", "r²SCAN single point with band energies, 6 runs (5 atoms, 200 k-points): from 15 s (bands at 26 k-points) to 37 s (bands at 55 k-points) on 4 vCPUs (Intel Xeon), summing to 2.6 min.", "r²SCAN+SOC single point with band energies (5 atoms, 121 k-points, with a search for the band edges over many further k-points): 2.0 min on 16 vCPUs (Intel Xeon).", "Together these used 45 vCPU-minutes."]}}